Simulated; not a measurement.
{"formula": "Cs2NaAu3(CN)6", "space_group": "P6_3/mmc", "property": "orbital make-up of the electronic states", "method": {"name": "r²SCAN, with Löwdin's projections of the states", "program": "our DFT code", "known_error": "In our tests on 61 crystals, our DFT code and VASP agreed within 0.05 eV on a centre and 1 point on a share nine times in ten, but another choice of orbitals often changes a share by 10 to 60% of itself, and typically moves a centre by 0.1 eV, or by 0.3 for an early metal's d and 0.7 for a metal's p."}, "notes": ["Our DFT code projects the states on free atoms' orbitals, made orthogonal by Löwdin's method, and our own script averages over energy, so counts and shares are approximate.", "A shell's centre is the mean energy of the middle 80% of its filled states, over all its element's atoms, and its marks are the means around their 10% and 90% points. Its count includes its share of the bonds, so a formally empty shell has one too.", "What a shell has below the lowest energy that is counted, as in the 2s bands of N, O and F, is left out, so its count can be short.", "Energies are from the valence-band top, and states are counted down to −12 eV, or −17 for Cs 5p. A shell may have gaps between its marks, so its centre is a mean and needn't be a level. Weight in a distant band can pull a mark far out, and the centre too.", "The shares of the highest filled and the lowest empty state are means over any states that are degenerate with them. Those within 0.3 eV can differ, since a flatter band nearby can outweigh that state.", "The empty d shell of Cs isn't projected on, so the other atoms' shares take in part of that weight.", "These states are calculated without spin–orbit coupling, which would split Au 5d and Cs 5p.", "The remaining notes are on the crystal's structure and ground state.", "The gap in r²SCAN is typically 20 to 30% too narrow, by our tests.", "With spin–orbit coupling a gap in r²SCAN is usually too narrow, so it needn't be nearer the real one than the gap without."], "caution": "Some of these results are doubtful; see the notes after them.", "structure": {"cell": {"a": 6.981, "c": 18.354}, "sites": [["Cs", "4f", "1/3", "2/3", 0.0594], ["Na", "2a", 0, 0, 0], ["Au", "6h", 0.8288, 0.6576, 0.25], ["C", "12k", 0.1685, 0.337, 0.6424], ["N", "12k", 0.1644, 0.3288, 0.5792]], "relaxed_in": "r²SCAN", "starting_structure": "a calculated one from the Materials Project"}, "values": {"filled_shells": {"Cs 5p": {"electrons_per_atom": 6.0, "centre_eV": -6.92, "lower_mark_eV": -7.1, "upper_mark_eV": -6.2}, "Au 5d": {"electrons_per_atom": 9.5, "centre_eV": -2.55, "lower_mark_eV": -5.3, "upper_mark_eV": -1.3}, "C 2p": {"electrons_per_atom": 2.6, "centre_eV": -3.57, "lower_mark_eV": -7.3, "upper_mark_eV": -2.0}, "N 2p": {"electrons_per_atom": 3.6, "centre_eV": -2.94, "lower_mark_eV": -4.8, "upper_mark_eV": -1.6}}, "shares_within_0.3_eV_of_the_valence_band_top_percent": {"Au 5d": 52, "C 2p": 7, "N 2p": 3, "the rest": 39}, "shares_within_0.3_eV_of_the_conduction_band_bottom_percent": {"C 2p": 31, "N 2p": 28, "Au 5d": 1, "the rest": 40}, "shares_of_the_highest_filled_state_percent": {"Au 5d": 53, "C 2p": 7, "N 2p": 2, "the rest": 37}, "shares_of_the_lowest_empty_state_percent": {"C 2p": 31, "N 2p": 28, "the rest": 41}}, "ground_state": {"method": "r²SCAN", "program": "our DFT code", "energy_above_hull_meV_per_atom": 104, "magnetic_order": "none"}, "notes_on_the_results": {"notes": ["The highest energy at which Cs 5p holds most of the states is −6.74 eV, and the next band begins 0.90 eV above that.", "The rest of the states lies in shells that aren't named, such as most elements' outer s, or in no orbital, as between the atoms. At the conduction-band bottom it is so large that the named shells are a poor description. Most metals' empty p shells aren't projected on, so their neighbours' counts and shares take in part of that weight.", "The remaining notes are on the crystal's structure and ground state.", "The ground state's band edges weren't searched for again with spin–orbit coupling, so its gap with that may be too wide."]}, "run_times": {"this_property": ["Our DFT code, r²SCAN single point with density of states (36 atoms, 48 k-points, 243-point k-mesh for the density of states): 39 s on 16 vCPUs (AMD EPYC)."]}}